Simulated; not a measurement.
{"film": "amorphous In–Zn oxide (In:Zn = 5:1)", "defect": "an oxygen vacancy", "method": "Plane-wave PAW DFT in VASP 6.6.1, with the potentials In_d, Ga_d_GW, Zn, O and H, at 450 eV, in a periodic amorphous cell of about 72 metal atoms, made self-consistent at the one k-point (¼, ¼, ¼). Each run begins with a rough one in PBEsol, which in a charged cell gives a BRMIX warning, as it starts from neutral atoms. Every run is a single point at a structure that r²SCAN relaxed in our DFT code, in a cell that a learned potential had quenched. A defect's structure is a minimum from a search about one site. It needn't be the lowest there, nor its charge the stable one. The cell has one defect for about 100 O, and a uniform background cancels any charge. Its O are matched to the perfect film's by the least movement, which also names any vacant site, and a distance from the defect is from the nearest of that site and its H. r²SCAN and LAK are meta-GGAs, and HSE06 is a screened hybrid. A quadrupole coupling, as NMR sees it, is C_Q = eQV_zz/h, where V_zz is the largest principal value in size of the electric field gradient at the nucleus, with the atoms at rest and no spin. η is that tensor's asymmetry, from 0 to 1, and near 1 the sign of C_Q means little. Q is 2.85783 for ²H, −25.58 for ¹⁷O, 772 for ¹¹⁵In, 107 for ⁷¹Ga and 122 for ⁶⁷Zn, in mb (Pyykkö, Mol. Phys. 116, 1328, 2018), the last good to 8%. The cores are frozen, so their polarisation is left out. The atoms described are any H, any hydroxyl's O, the nearest metal to any H on metal and, where electrons are trapped, the nearby metal or pair of metals whose spheres gain most s electrons in r²SCAN. Beside an H, those must also match the metals that hold the electrons in our DFT code. If that leaves no O or no metal, the most changed one is added, which is that within 4 Å whose 1s level the defect moves most, up or down. In, Ga and Zn count as bonded to O within 2.65, 2.35 and 2.5 Å, and to H within 2.45, 2.2 and 2.25, and H to O within 1.3.", "film's_making": "The film is modelled by 7 cubic, periodic and stoichiometric cells of 174 atoms, with no surface and no hydrogen of their own. A learned potential cooled each from a melt, at 30 K/ps from 1,900 to 700 K, at no pressure. Most compositions were cooled more slowly, but those like this one then tend to crystallise. 1 more of this film's cells was dropped for beginning to crystallise. r²SCAN relaxed the cells to zero pressure, though a cube keeps a shear stress of about 1 GPa, and aged them: it put a vacancy (neutral, and +2) or a proton at each O, or a hydride beside each metal atom, relaxed, undid that and relaxed again, and kept any form that was over 0.04 eV lower with no O–O or metal–metal bond. A wider search can still find lower ones. A sputtered or ALD film isn't made so, and its structure may differ.", "known_errors": "Against PySCF's r²SCAN with all electrons in 11 small molecules, the gradients at In, Ga and Zn were on average 10 to 12% too small with the usual potentials, and 2 to 4% with semicore ones, which free the next s and p shells. With either they were about 4% too small at O, and 3% too large at H. In four cells of amorphous InGaZnO₄, semicore potentials raised In's by 10%, Ga's by 9% and Zn's by 4%. No value here is corrected for that. In five defects' cells with the usual potentials, a cutoff of 600 eV or four k-points moved an element's in r²SCAN by under 1% on average. No larger cell was tried, and no second code has repeated a film.", "lab_check": "Against seven measured couplings of Zn, Ga and O in crystalline oxides and hydroxides, r²SCAN's median miss was 20%, which misses our bar of 15%, LAK's 20% and HSE06's 18%. r²SCAN's were 20 to 26% too small at three Ga, 43% at the one Zn, and up to 17% too large at three O. With semicore potentials, which we tried afterwards, its median miss was 18%. We found none at In or H, or in a film.", "series": "Quadrupole couplings: oxygen vacancies in amorphous In–Zn oxide (In:Zn = 5:1)", "cell": {"name": "cell 3, site 164", "atoms_with_no_defect": "In60 Zn12 O102", "side_Å": 13.24, "film's_density_g/cm³": 6.63}, "charge": "+2", "metals_about_the_vacant_site_in_the_perfect_film": "In2Zn", "atoms_within_4_Å_of_the_defect_or_described_below,_by_their_numbers_in_this_cell,_xyz_in_Å": "the vacant site: 0.00 0.00 0.00; Zn 60: 1.80 0.20 -1.46; In 28: -0.79 -2.09 -1.21; O 78: 1.87 -1.09 1.60; O 110: -1.88 -1.91 0.60; O 90: 1.13 -1.74 -1.88; O 171: -1.81 2.07 -0.76; In 38: -0.88 2.51 1.07; O 126: 0.54 1.66 2.36; O 145: 2.54 1.62 -0.01; O 74: -1.66 -0.62 -2.45; O 103: 0.86 1.47 -2.52; Zn 67: 2.24 -2.26 -0.11; In 24: -0.24 -2.46 2.05; In 33: 2.49 0.90 1.96; In 51: -1.20 1.51 -2.68; O 135: 0.51 -3.41 0.29; O 101: -1.23 -0.99 3.23; O 85: 3.40 -0.80 -0.90; O 157: 0.26 3.79 -0.15; O 164: -2.43 2.06 2.35", "nuclei": [{"nucleus": "¹⁷O of atom 90", "is": "the most changed O within 4 Å", "neighbours_(and_how_many_O_each_metal_has)": "In at 2.06 Å (5 O), Zn at 2.10 Å (4 O), Zn at 2.15 Å (5 O), In at 2.29 Å (5 O)", "from_the_defect_Å": 2.8, "in_the_perfect_film": "In at 2.08 Å (6 O), In at 2.09 Å (5 O), Zn at 2.15 Å (5 O), Zn at 2.36 Å (5 O)", "moved_from_there_Å": 0.13, "in_the_perfect_film_in_r²SCAN": {"C_Q_MHz": -2.87, "η": 0.84}, "C_Q_MHz": {"r²SCAN": 3.37, "LAK": 3.2, "HSE06": 3.56}, "η": {"r²SCAN": 0.37, "LAK": 0.45, "HSE06": 0.35}}, {"nucleus": "⁶⁷Zn of atom 60", "is": "the most changed metal within 4 Å", "neighbours": "O at 1.90, 1.97, 2.10 and 2.16 Å; nearest metal Zn at 2.74 Å", "from_the_defect_Å": 2.33, "in_the_perfect_film": "O at 1.93, 1.97, 2.04, 2.12 and 2.36 Å; nearest metal Zn at 2.81 Å", "moved_from_there_Å": 0.45, "in_the_perfect_film_in_r²SCAN": {"C_Q_MHz": 17.0, "η": 0.46}, "C_Q_MHz": {"r²SCAN": 40.3, "LAK": 41.3, "HSE06": 40.6}, "η": {"r²SCAN": 0.73, "LAK": 0.72, "HSE06": 0.78}}], "other_atoms_within_4_Å": {"columns": "the atom (and its neighbours), its distance from the defect in Å, C_Q in MHz in the perfect film in r²SCAN, the same here in r²SCAN, LAK and HSE06, and η here in r²SCAN", "rows": ["In 28 (5 O, was 6 O) 2.54 -187 -231 -229 -246 0.90", "O 78 (In3Zn, was In2Zn) 2.69 -4.12 -3.77 -3.55 -3.99 0.47", "O 110 (In4) 2.75 3.58 3.55 3.18 3.78 0.89", "O 171 (In4) 2.86 2.23 4.20 3.85 4.40 0.43", "In 38 (5 O) 2.86 161 344 340 363 0.53", "O 126 (In3, was In4) 2.94 2.96 4.32 3.93 4.60 0.54", "O 145 (In3Zn) 3.01 1.74 1.57 1.44 1.68 0.70", "O 74 (In4) 3.02 -1.87 1.97 -1.82 -2.09 1.00", "O 103 (InZn3) 3.04 -2.73 -3.12 -2.95 -3.32 0.81", "Zn 67 (5 O) 3.18 -11.2 11.4 11.7 11.6 0.96", "In 24 (6 O, was 5 O) 3.21 305 291 286 306 0.57", "In 33 (4 O, was 5 O) 3.29 -218 -213 -212 -228 0.69", "In 51 (5 O) 3.30 -156 125 124 134 0.86", "O 135 (In4Zn) 3.46 -2.61 -2.03 -1.90 -2.14 0.61", "O 101 (In4) 3.60 3.73 3.45 3.18 3.63 0.35", "O 85 (In2Zn2) 3.61 3.15 2.05 1.88 2.19 0.25", "O 157 (In4) 3.81 3.43 4.24 3.94 4.48 0.46", "O 164 (In2Zn, was In3Zn) 3.96 -3.08 -3.83 -3.46 -4.19 0.66"]}, "run_times": ["r²SCAN ground state, with core levels and field gradients, in VASP, 2 runs (173 to 174 atoms): 597 to 604 s each on 16 vCPUs (AMD EPYC).", "LAK ground state, with core levels and field gradients, in VASP (173 atoms): 1,086 s on 16 vCPUs (AMD EPYC).", "HSE06 ground state, with core levels and field gradients, in VASP (173 atoms): 2,525 s on 16 vCPUs (Intel Xeon)."]}